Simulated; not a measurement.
{"formula": "ZrRh3B", "space_group": "Pm-3m", "property": "Raman spectrum", "method": {"name": "harmonic modes at Γ, from force constants by perturbation theory in r²SCAN", "program": "The DFT code, with our own scripts for the modes and their symmetries", "known_error": "In our tests on 8 metals, half of 23 measured Raman lines were met within 2.1%, but three were 13 to 15% off."}, "notes": ["The k-points can move a metal's low modes far: in our tests a denser mesh raised one by half in one metal, and made a large imaginary one real in another."], "structure": {"cell": {"a": 4.11}, "sites": [["Zr", "1a", 0, 0, 0], ["Rh", "3c", 0, 0.5, 0.5], ["B", "1b", 0.5, 0.5, 0.5]], "relaxed_in": "r²SCAN", "starting_structure": "a calculated one from the Materials Project"}, "values": {"lines_allowed_by_symmetry": 0, "strongest_line_cm-1": null, "strongest_line_percent_of_area": null, "strongest_line_efficiency_1e-9_per_cm_per_sr": 0, "total_efficiency_1e-9_per_cm_per_sr": 0, "lines": [], "optical_modes_by_where_symmetry_allows_them": {"infrared": "3T1u", "neither Raman nor infrared": "T2u"}}, "ground_state": {"method": "r²SCAN", "program": "dft", "energy_above_hull_meV_per_atom": 36, "magnetic_order": "none"}, "notes_on_the_results": {"notes": ["There is no first-order Raman line. Weaker scattering by pairs of phonons isn't calculated.", "A separate calculation of its harmonic spectrum, by frozen waves, found no imaginary mode at its own wavevectors."]}, "run_times": {"this_property": ["r²SCAN DFPT Γ-point phonons with their ground state (5 atoms, 1,372 k-points): 1.9 min on 16 vCPUs (AMD EPYC)."]}}